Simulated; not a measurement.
{"material": "amorphous Al₆₁Ti₂₉La₁₀ oxide", "family": "amorphous high-κ oxides", "design": {"base": "Al", "second": "La", "second_percent": 10, "third": "Ti", "third_percent": 29, "fourth": null, "fourth_percent": 0, "nitrogen": 0}, "nominal_atomic_percent": {"Al": 23.06, "La": 3.78, "O": 62.19, "Ti": 10.96}, "method": "One cell of this glass, which learned potentials quenched from the melt and DFT then relaxed. One cell's values scatter about the glass's. Springs kept the hot anions from pairing. So fast a quench leaves more disorder than a real glass has, and the composition may really crystallise or unmix. VASP then calculated the cells in r²SCAN+rVV10 at one k-point, without spin. A cell counts as relaxed if no force is over 0.15 eV/Å. A learned potential proposes how the ions follow a strain or a field, and directions in which it slides are pinned. That can leave one cell's modulus a fifth too high. The moduli are Voigt's averages, an upper bound. Neighbours are counted within 1.32 times the cation's usual distance to its three nearest anions, and their means are over the cations. The mean bond length averages each kind of bond's median. The formation energy is from the elements' crystals and molecules, whose runs had their own cutoff and k-meshes, with no correction. The electrons' responses are plain r²SCAN's. The spectrum is of independent electrons on a finer mesh, with the empty bands raised by HSE06's shift. Tauc's line is fitted where α is 30,000 to 200,000 per cm, and no gap is given where it ends well below the cells' lowest transitions. The index is at 633 nm, from ε∞ in a finite field, with that spectrum's dispersion.", "check_against_measurements": {"summary": "Against measurements on dense films and bulk glasses of oxides and oxynitrides, this method's mean error, and its root-mean-square error in a change, were: density 1% low and 5% (45 cases); Young's modulus 18% low and 21% (29 cases); index 1% high and 3% (34 cases); dielectric constant κ 3% low and 37% (76 cases); Tauc gap 13% low and 23% (31 cases, and 1 with no value). Over amorphous materials of all sorts, they were 1% high and 2% for 50 bond lengths, and 1% high and 13% for 53 coordination numbers. No formation energy or thermal conductivity was compared.", "properties": {"density": {"bar": "met", "least_change_taken_as_resolved": "12%"}, "Young's modulus": {"bar": "missed, with an error in a change of 21% (23% among films), against a bar of 11% and 64% for predicting no change", "least_change_taken_as_resolved": "26%"}, "refractive index": {"bar": "missed, with an error in a change of 4.1% among films, against a bar of 3.5% and 19% for predicting no change", "least_change_taken_as_resolved": "7%"}, "dielectric constant κ": {"bar": "missed, with an error in a change of 37% (45% among films), against a bar of 15% and 90% for predicting no change", "least_change_taken_as_resolved": "57%"}, "Tauc gap": {"bar": "missed, with an error in a change of 23%, against a bar of 9% and 39% for predicting no change", "least_change_taken_as_resolved": "26%"}, "mean bond length": {"bar": "missed, with an error in a change of 2.7% among films, against a bar of 2% and 22% for predicting no change", "least_change_taken_as_resolved": "4%"}, "mean coordination number": {"bar": "missed, with an error in a change of 13% (15% among films), against a bar of 10% and 69% for predicting no change", "least_change_taken_as_resolved": "17%"}}}, "atoms_in_the_cell": {"Al": 23, "La": 3, "O": 61, "Ti": 11}, "density_g_per_cm3": 3.876, "youngs_modulus_gpa": 118.863, "mean_coordination": 5.27, "mean_bond_length_angstrom": 1.95, "formation_energy_ev_per_atom": -3.305, "static_dielectric_constant": 16.928, "refractive_index": 1.957, "tauc_gap_ev": 4.49, "bulk_modulus_gpa": 103.452, "shear_modulus_gpa": 45.42, "electronic_dielectric_constant": 3.699, "hse06_gap_between_levels_at_gamma_ev": 4.279, "failures": [], "structure_from_the_learned_potential": {"cubic_cell_side_angstrom": 10.283, "positions_angstrom": {"Al": [[1.359, 2.362, 1.335], [3.601, 1.585, 6.412], [2.127, 1.233, 9.081], [5.041, 9.018, 5.233], [9.333, 4.781, 1.433], [2.741, 6.221, 4.864], [7.22, 3.433, 4.577], [7.206, 3.236, 10.055], [4.92, 10.053, 7.918], [6.307, 4.512, 2.379], [4.054, 3.001, 1.024], [4.053, 6.215, 1.974], [8.868, 7.276, 7.058], [6.824, 1.557, 6.545], [5.541, 6.362, 4.756], [8.966, 7.374, 1.776], [9.361, 8.79, 4.666], [0.915, 2.395, 6.538], [9.308, 1.445, 9.179], [0.269, 9.637, 0.029], [2.519, 4.745, 7.577], [5.42, 1.476, 3.644], [7.943, 9.697, 7.788]], "La": [[8.717, 1.549, 2.478], [2.096, 8.554, 6.96], [6.314, 6.753, 9.418]], "O": [[3.863, 2.003, 4.562], [6.421, 2.844, 2.931], [1.877, 7.207, 9.691], [4.766, 4.636, 1.53], [1.915, 1.045, 2.446], [8.197, 1.265, 7.643], [2.464, 9.425, 3.834], [2.54, 3.186, 6.618], [0.18, 7.571, 7.831], [5.525, 2.551, 0.037], [3.937, 4.943, 4.441], [7.798, 1.604, 0.285], [2.442, 8.907, 1.46], [2.622, 2.363, 0.079], [0.185, 1.101, 0.504], [6.201, 10.181, 9.217], [1.698, 0.734, 6.108], [6.879, 1.562, 4.776], [4.175, 8.49, 8.439], [2.325, 6.188, 6.595], [9.217, 9.868, 9.176], [0.622, 7.902, 4.481], [8.861, 5.767, 8.124], [9.005, 6.256, 5.566], [7.526, 7.96, 8.066], [3.601, 1.012, 8.193], [6.436, 8.025, 4.753], [6.357, 10.059, 6.759], [10.019, 3.731, 6.426], [7.273, 7.544, 1.236], [3.987, 7.525, 5.175], [7.324, 3.499, 6.37], [8.917, 3.26, 9.244], [5.222, 2.363, 6.83], [4.024, 10.034, 6.225], [1.803, 9.768, 9.385], [4.522, 9.691, 0.773], [4.518, 1.52, 2.026], [8.405, 8.339, 3.268], [6.729, 4.377, 8.743], [5.736, 5.748, 6.46], [1.103, 2.499, 4.511], [0.011, 8.543, 1.463], [8.929, 8.976, 6.312], [2.654, 3.47, 2.293], [7.588, 4.414, 1.14], [5.03, 9.905, 3.639], [10.247, 3.361, 1.626], [9.573, 6.189, 0.38], [4.08, 4.674, 8.345], [1.184, 4.746, 8.716], [5.334, 6.93, 2.902], [6.617, 5.057, 4.028], [1.387, 5.026, 4.46], [0.651, 1.775, 8.23], [6.898, 10.242, 2.044], [4.278, 6.976, 0.422], [8.859, 3.552, 3.968], [9.467, 5.917, 2.801], [2.566, 6.656, 2.882], [9.926, 0.126, 4.066]], "Ti": [[5.505, 4.221, 7.349], [0.381, 6.259, 9.125], [3.505, 10.196, 2.321], [9.818, 5.054, 4.547], [8.675, 4.071, 7.621], [6.002, 0.703, 0.519], [3.248, 8.339, 10.059], [1.457, 8.105, 2.842], [1.346, 0.692, 4.258], [2.708, 3.546, 4.097], [6.586, 8.466, 2.828]]}}, "structure_relaxed_by_dft": {"cubic_cell_side_angstrom": 10.285, "positions_angstrom": {"Al": [[1.357, 2.375, 1.336], [3.595, 1.574, 6.405], [2.14, 1.235, 9.078], [5.006, 9.01, 5.187], [9.332, 4.787, 1.436], [2.739, 6.197, 4.851], [7.209, 3.429, 4.571], [7.209, 3.256, 10.068], [4.938, 10.055, 7.907], [6.293, 4.56, 2.393], [4.052, 3.011, 1.019], [4.049, 6.233, 1.963], [8.865, 7.279, 7.068], [6.839, 1.565, 6.539], [5.547, 6.356, 4.774], [8.981, 7.373, 1.775], [9.37, 8.783, 4.681], [0.906, 2.388, 6.527], [9.317, 1.464, 9.188], [0.261, 9.651, 0.04], [2.517, 4.725, 7.577], [5.41, 1.489, 3.636], [7.931, 9.714, 7.814]], "La": [[8.71, 1.552, 2.494], [2.118, 8.518, 6.96], [6.292, 6.736, 9.379]], "O": [[3.85, 1.987, 4.558], [6.407, 2.872, 2.931], [1.889, 7.217, 9.678], [4.749, 4.644, 1.528], [1.896, 1.039, 2.438], [8.202, 1.289, 7.657], [2.465, 9.431, 3.841], [2.535, 3.177, 6.608], [0.189, 7.559, 7.819], [5.53, 2.559, 0.033], [3.936, 4.909, 4.457], [7.807, 1.623, 0.287], [2.489, 8.852, 1.502], [2.622, 2.367, 0.076], [0.176, 1.116, 0.506], [6.236, 10.182, 9.201], [1.714, 0.728, 6.113], [6.878, 1.558, 4.762], [4.202, 8.492, 8.438], [2.343, 6.166, 6.593], [9.215, 9.879, 9.188], [0.644, 7.902, 4.512], [8.852, 5.77, 8.136], [9.005, 6.248, 5.581], [7.533, 7.968, 8.08], [3.612, 1.007, 8.186], [6.427, 8.034, 4.746], [6.375, 10.082, 6.763], [10.016, 3.73, 6.417], [7.282, 7.544, 1.237], [3.988, 7.504, 5.153], [7.326, 3.495, 6.363], [8.921, 3.282, 9.251], [5.221, 2.36, 6.806], [4.036, 10.025, 6.216], [1.812, 9.782, 9.426], [4.451, 9.802, 0.686], [4.514, 1.543, 2.029], [8.423, 8.327, 3.271], [6.718, 4.373, 8.747], [5.725, 5.752, 6.487], [1.093, 2.482, 4.518], [0.03, 8.549, 1.469], [8.922, 8.98, 6.324], [2.643, 3.469, 2.296], [7.579, 4.437, 1.149], [5.012, 9.91, 3.609], [10.244, 3.367, 1.636], [9.593, 6.198, 0.392], [4.076, 4.647, 8.362], [1.183, 4.738, 8.715], [5.363, 6.883, 2.902], [6.627, 5.059, 4.058], [1.38, 5.003, 4.471], [0.66, 1.776, 8.229], [6.89, 10.231, 2.022], [4.309, 7.031, 0.439], [8.854, 3.543, 3.971], [9.48, 5.92, 2.814], [2.573, 6.634, 2.908], [9.923, 0.115, 4.074]], "Ti": [[5.496, 4.205, 7.353], [0.398, 6.265, 9.13], [3.487, 10.222, 2.311], [9.811, 5.041, 4.554], [8.679, 4.077, 7.619], [6.005, 0.716, 0.495], [3.261, 8.376, 10.055], [1.459, 8.09, 2.851], [1.35, 0.67, 4.274], [2.693, 3.534, 4.101], [6.608, 8.452, 2.818]]}}, "run_times": ["melt and quench on the learned potential PET-MAD-S 1.6 (with VASP's single points, to correct its pressure), 6 runs (98 to 103 atoms): 4,342 to 10,745 s each on 4 vCPUs (AMD EPYC, Intel Xeon).", "r²SCAN+rVV10 relaxation in VASP, 6 runs (98 to 103 atoms): 413 to 1,506 s each on 16 vCPUs (AMD EPYC, Intel Xeon).", "r²SCAN response to a field in VASP, 4 runs (98 to 103 atoms): 2,186 to 3,036 s each on 16 vCPUs (AMD EPYC).", "r²SCAN+rVV10 force constants in VASP, 4 runs (98 to 103 atoms): 530 to 1,063 s each on 16 vCPUs (AMD EPYC, Intel Xeon).", "r²SCAN+rVV10 elastic constants in VASP, 6 runs (98 to 103 atoms): 768 to 1,356 s each on 16 vCPUs (AMD EPYC, Intel Xeon).", "HSE06 levels in VASP, 4 runs (98 to 103 atoms): 171 to 311 s each on 16 vCPUs (AMD EPYC, Intel Xeon).", "r²SCAN optical spectrum in VASP, 4 runs (98 to 103 atoms): 472 to 875 s each on 16 vCPUs (AMD EPYC)."]}